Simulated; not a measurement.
{"formula": "Zr8Co2Ni", "space_group": "C2/m", "property": "magnetic moments under pressure", "method": {"name": "r²SCAN, from cells of slightly less and more volume with the shape and atoms relaxed, at 0 K", "program": "dft", "known_error": "In our tests of r²SCAN on three strongly magnetic metals, the net moment's fall with pressure was within 12% of the measured one in two of them, but three times too small in YFe₂, and in 29 crystals whose d ln m/d ln V was 1 or more, another meta-GGA found no magnetic order in half, and typically differed by a factor of two in the rest."}, "notes": ["The remaining notes are on the crystal's structure and ground state.", "r²SCAN puts the magnetic metals Cr, Fe and Co too low in energy beside many of their compounds, so one that has been made can seem unstable, most of all where that element is among its competing phases."], "caution": "The crystal's structure or ground state is in some doubt; see the notes after the results.", "structure": {"cell": {"a": 16.581, "b": 4.637, "c": 5.957, "beta": 110.47}, "sites": [["Zr", "4i", 0.0911, 0, 0.4701], ["Zr", "4i", 0.1758, 0, 0.0098], ["Zr", "4i", 0.3, 0, 0.6553], ["Zr", "4i", 0.4687, 0, 0.2205], ["Co", "4i", 0.3316, 0, 0.2621], ["Ni", "2a", 0, 0, 0]], "relaxed_in": "r²SCAN", "starting_structure": "a calculated one from the Alexandria database"}, "values": {"log_moment_slope_with_log_volume": 5.04, "hydrostatic_bulk_modulus_GPa": 109}, "ground_state": {"method": "r²SCAN", "program": "dft", "energy_above_hull_meV_per_atom": 88, "magnetic_order": "antiferromagnetic", "kind_of_order_is_decided_in_this_method": false}, "notes_on_the_results": {"notes": ["With 2% less and more volume (steps of 0.02 in ln V), and the shape and atoms relaxed, in the same magnetic order, the pressure changes by +2.25 and −2.09 GPa, which is a bulk modulus of 109 GPa. Each 1% of volume changes a by 0.38%, b by 0.27% and c by 0.31%, and the angles too.", "The integral of the spin density's size, which is 0.12 μB per atom, changes by −10.17% when squeezed and by +9.98% when stretched, so d ln m/d ln V is 5.04.", "The remaining notes are on the crystal's structure and ground state.", "The magnetic order is undecided, since the lowest states are too close to rank with confidence. DFT often gives a metal weak moments that the real one lacks, so this one's may not be real."]}, "run_times": {"this_property": ["r²SCAN relaxation in a fixed cell, 7 runs (22 atoms, 225 k-points, spin-polarised): from 56 s (2 steps) to 2.4 min (6 steps) on 16 vCPUs (AMD EPYC), summing to 12 min."]}}